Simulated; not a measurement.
{"formula": "IrPtGa4", "space_group": "I4_1/amd", "property": "orbital make-up of the electronic states", "method": {"name": "r²SCAN, with Löwdin's projections of the states", "program": "our DFT code", "known_error": "In our tests on 61 crystals, our DFT code and VASP agreed within 0.05 eV on a centre and 1 point on a share nine times in ten, but another choice of orbitals often changes a share by 10 to 60% of itself, and typically moves a centre by 0.1 eV, or by 0.3 for an early metal's d and 0.7 for a metal's p."}, "notes": ["Our DFT code projects the states on free atoms' orbitals, made orthogonal by Löwdin's method, and our own script averages over energy, so counts and shares are approximate.", "A shell's centre is the mean energy of the middle 80% of its filled states, over all its element's atoms, and its marks are the means around their 10% and 90% points. Its count includes its share of the bonds, so a formally empty shell has one too.", "Energies are from the Fermi level, and states are counted down to −12 eV, or −17 for Ga 4s and Ga 4p. A shell may have gaps between its marks, so its centre is a mean and needn't be a level. Weight in a distant band can pull a mark far out, and the centre too.", "Densities of states are of both spins, and are converged to about 5%, except beside narrow peaks and in dips. Those at the Fermi level are averaged over about 0.1 eV, so beside a steep edge they take in its tail.", "The rest of the states lies in shells that aren't named, such as most elements' outer s, or in no orbital, as between the atoms. Most metals' empty p shells aren't projected on, so their neighbours' counts and shares take in part of that weight.", "These states are calculated without spin–orbit coupling, which would split Ir 5d and Pt 5d."], "structure": {"origin_choice": 2, "cell": {"a": 5.909, "c": 11.828}, "sites": [["Ir", "4a", 0, 0.75, 0.125], ["Pt", "4b", 0, 0.25, 0.375], ["Ga", "16f", 0.2431, 0, 0]], "relaxed_in": "r²SCAN", "starting_structure": "a calculated one from the Alexandria database"}, "values": {"filled_shells": {"Ir 5d": {"electrons_per_atom": 8.1, "centre_eV": -2.99, "lower_mark_eV": -5.4, "upper_mark_eV": -1.3}, "Pt 5d": {"electrons_per_atom": 9.0, "centre_eV": -3.97, "lower_mark_eV": -6.0, "upper_mark_eV": -2.3}, "Ga 4s": {"electrons_per_atom": 1.1, "centre_eV": -6.94, "lower_mark_eV": -9.8, "upper_mark_eV": -2.3}, "Ga 4p": {"electrons_per_atom": 1.9, "centre_eV": -4.11, "lower_mark_eV": -8.5, "upper_mark_eV": -0.7}}, "states_at_the_fermi_level_per_eV_per_atom": 0.43, "mean_states_per_eV_per_atom_in_ranges_from_the_fermi_level": {"−1.5 to 0 eV": 0.38, "−0.3 to 0 eV": 0.41, "0 to 0.3 eV": 0.39, "0 to 1.5 eV": 0.37}, "shares_at_the_fermi_level_percent": {"Ga 4p": 54, "Ir 5d": 21, "Pt 5d": 10, "Ga 4s": 9, "the rest": 6}, "states_at_the_fermi_level_per_eV_per_atom_of_its_element": {"Ir 5d": 0.54, "Pt 5d": 0.27, "Ga 4s": 0.058, "Ga 4p": 0.35}}, "ground_state": {"method": "r²SCAN", "program": "our DFT code", "energy_above_hull_meV_per_atom": 35, "magnetic_order": "none"}, "notes_on_the_results": {"notes": ["Within 1.5 eV of the Fermi level the density of states, per eV and atom and averaged over about 0.1 eV, is highest (0.43) at the Fermi level. Within 1.5 eV of the Fermi level it is lowest (0.27) at the upper end of that range.", "The remaining notes are on the crystal's structure and ground state.", "The crystal's relaxation began in space group Fddd with 12 atoms in the primitive cell, and ended within 0.03 Å of the higher symmetry of space group I4_1/amd."]}, "run_times": {"this_property": ["Our DFT code, r²SCAN single point with density of states (12 atoms, 7×7×7 k-mesh, 13×13×13 k-mesh for the density of states): 36 s on 16 vCPUs (AMD EPYC)."]}}